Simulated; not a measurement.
{"formula": "LiDyO2", "space_group": "P2_1/c", "property": "refractive index and optical absorption", "method": {"name": "r²SCAN by independent particles, moved to HSE06's gap, without excitons, local fields, phonons or spin–orbit coupling", "program": "our DFT code"}, "notes": ["The 4f electrons of Dy are held in the core, so every transition from or to them is missing, and the real crystal can absorb light below these onsets.", "The remaining notes are on the crystal's structure and ground state.", "A real form can lie above another if it is made at high pressure or temperature. DFT can also misrank two forms, as r²SCAN puts rutile above anatase, and hcp Co above bcc.", "Dy is calculated as trivalent, with its 4f electrons held in the core, so their moment and levels are left out. Its PAW file is pslibrary's, regenerated with an added f projector that was set by agreement with VASP.", "The gap in r²SCAN is usually too narrow, but the 4f levels that are left out, above all Pr's and Tb's, can really lie inside a wide gap, and make the real one narrower still."], "caution": "The crystal's structure or ground state is in some doubt; see the notes after the results.", "structure": {"cell": {"a": 6.207, "b": 6.085, "c": 6.314, "beta": 119.75}, "sites": [["Li", "4e", 0.2018, 0.1594, 0.4251], ["Dy", "4e", 0.2696, 0.6321, 0.526], ["O", "4e", 0.0491, 0.6068, 0.7365], ["O", "4e", 0.4834, 0.1784, 0.1436]], "relaxed_in": "r²SCAN", "starting_structure": "a calculated one from the Materials Project"}, "values": {"refractive_index_at_long_wavelengths": 1.82, "electronic_permittivity": 3.32, "refractive_index_at_589_nm": 1.85, "refractive_index_at_589_nm_by_polarisation": {"along b": 1.84, "at 44° from a": 1.84, "at 14° from c": 1.87}, "birefringence_at_long_wavelengths": 0.023, "birefringence_at_589_nm": 0.026, "abbe_number": 44, "onset_of_direct_absorption_at_1_per_μm_eV": 5.81, "onset_above_band_gap_eV": 0.2, "onset_of_direct_absorption_at_10_per_μm_eV": 6.71, "direct_absorption_at_589_nm_per_μm": 0, "efficiency_of_an_ideal_solar_cell_0.5_μm_thick_by_direct_absorption_percent": 0.0}, "ground_state": {"method": "r²SCAN", "program": "our DFT code", "energy_above_hull_meV_per_atom": 13, "magnetic_order_without_4f_moments": "none"}, "notes_on_the_results": {"notes": ["Every transition is moved up by 0.96 eV, which makes the least direct gap 5.61 eV, as in HSE06. That is also its band gap.", "The transition across r²SCAN's least direct gap, at Γ, is allowed: its Kane energy 2|p|²/m is 1.24 eV, as a mean over polarisations.", "Some polarisation reaches 1 per μm at 5.64 eV, and at 5.99 eV all of them do, a spread of 0.35 eV. The first polarisation lies nearly perpendicular to the bc plane and the last at 12° from c, 73° apart.", "Up to 13 eV, the mean ε₂, smoothed, has peaks of 5.7 at 8.1 eV and 3.4 at 12.4 eV.", "The onsets share the error of HSE06's gap. In our tests on crystals other than halides to which it gave 4 to 6 eV, HSE06 missed 14 measured band gaps by 0.4 eV on average, nearly always too narrow, and 28 edges of absorption by as much, either way.", "The remaining notes are on the crystal's structure and ground state.", "The crystal lies 13 meV per atom above another structure of this formula, one from the Materials Project in space group Pnma."], "on_the_method": {"known_error": "We have no test with 4f electrons held in the core, and in our tests on 54 other crystals with direct gaps over 1.2 eV, it missed the refractive index measured below the gap by 3% on average."}}, "run_times": {"this_property": ["Our DFT code, HSE06 single point with band energies (16 atoms, 3×3×3 k-mesh, bands at 8 k-points): 98 s on 16 vCPUs (AMD EPYC).", "Our DFT code, r²SCAN single point with independent-particle optics, 2 runs (16 atoms, 96 k-points): 20 s (1 k-point for the optics, 50 empty bands) and 4.5 min (66 empty bands) on 4 vCPUs (AMD EPYC).", "Together these used 46 vCPU-minutes."]}}